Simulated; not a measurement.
{"formula": "Sn3Te3Se", "space_group": "P2_1/m", "property": "Bader charges", "method": {"name": "r²SCAN+rVV10, with Bader's analysis of the density", "program": "our DFT code", "known_error": "In our tests on over 100 crystals, our DFT code's and VASP's mean charges of an element differed by 0.01 e in the median, and by about 0.3 e at most, in perchlorates, where our DFT code's match a calculation with all the electrons."}, "notes": ["Sites are numbered by element in the order of the structure's list, and are given only where an element's atoms differ by 0.05 e or more.", "A Bader charge is not an oxidation state: in a salt it's usually smaller, and in an alloy it also counts how the atoms share the space.", "Our own script averages the atoms' charges, and gives any maximum of the density on a bond between two like atoms of a non-metal or metalloid to those atoms.", "Electrons between the atoms, as in an electride, count as an atom's unless the density has a maximum there.", "The values leave out spin–orbit coupling."], "structure": {"cell": {"a": 8.576, "b": 4.211, "c": 11.983, "beta": 90.74}, "sites": [["Sn", "2e", 0.1233, 0.25, 0.1256], ["Sn", "2e", 0.1205, 0.25, 0.6225], ["Sn", "2e", 0.6305, 0.25, 0.627], ["Te", "2e", 0.1335, 0.25, 0.876], ["Te", "2e", 0.6244, 0.25, 0.3575], ["Te", "2e", 0.632, 0.25, 0.8755], ["Se", "2e", 0.1247, 0.25, 0.3737]], "relaxed_in": "r²SCAN+rVV10", "starting_structure": "a calculated one from the Alexandria database"}, "values": {"mean_charges_e": {"Sn": 0.8, "Te": -0.52, "Se": -0.85}, "charges_of_unlike_sites_e": {"Te1": -0.51, "Te2": -0.59, "Te3": -0.45}, "mean_basin_volumes_Å3": {"Sn": 23.0, "Te": 39.5, "Se": 28.8}}, "ground_state": {"method": "r²SCAN+rVV10", "program": "our DFT code", "energy_above_hull_meV_per_atom": 54, "magnetic_order": "none"}, "run_times": {"this_property": ["Our DFT code, r²SCAN+rVV10 single point with Bader charges (14 atoms, 192 k-points): 23 s on 16 vCPUs (AMD EPYC)."]}}